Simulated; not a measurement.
{"material": "InSb/Hg₀.₄₃₇₅Mg₀.₅₆₂₅Te on InSb(110)", "family": "junctions between semiconductors of different families", "design": {"substrate": "InSb", "face": "110", "first": "InSb", "second": "Hg0.4375Mg0.5625Te"}, "junction": "InSb/Hg₀.₄₃₇₅Mg₀.₅₆₂₅Te on InSb(110)", "substrate": "InSb", "face": "110", "method": "VASP. Each layer is strained to the substrate's lattice and relaxed in r²SCAN+rVV10. Its band edges are HSE06's, plus the shift that spin–orbit coupling gives the valence edge in r²SCAN. A superlattice of the two, relaxed in r²SCAN, lines them up. An alloy's conduction edge is the centre of its lowest unfolded valley. Its valence edge comes from the centre of its cell's three top levels, split again by the standard three-band formula, with its parents' calculated splitting under this strain and the cell's own strength of spin–orbit coupling.", "check_against_measurements": {"summary": "Against 14 measured junctions between families, the barrier for holes missed by 0.38 eV on average and by up to 0.75. Ten have germanium or its tin alloy as one side, six of them from one laboratory, and all ten steps came out too large in size. Only two join a III–V to a II–VI, and both came out about 0.2 eV too small. The other two, with silicon and copper chloride, came out 0.6 eV too small, and silicon-rich layers were left out of these rules after that was seen. Ten were measured on (001), where the offset depends on the interface's make-up, and all were calculated on (110). Barriers for electrons missed by 0.34 on average, their changes were no better than predicting none, and the gaps weren't scored.", "properties": {"barrier for holes": {"bar": "missed, with values 0.38 eV off on average against a bar of 0.34, though its error in a change is 0.17 where predicting no change has 0.49", "least_change_taken_as_resolved": "0.65 eV"}}, "failed": {"barrier for electrons": "an error in a change of 0.34 eV, against a bar of 0.17 and 0.33 for predicting no change"}}, "limits": "The atoms are at rest and the interfaces abrupt. Each layer is taken as coherent and uniform, whether or not it could be grown so. This method's gaps are mostly too small, by up to about 0.3 eV in cubic III–V compounds, 0.5 in cubic II–VI ones and 0.9 in ZnO, so it can close a narrow gap that is really open. Real interfaces between families mix and dope each other, which is left out. Against the centre of the top levels in cells of 256 atoms, in r²SCAN without spin–orbit coupling, an alloy's valence edge was mostly within 0.04 eV, but up to 0.12 too low in alloys of very unlike anions, whose highest, partly localised level lay up to 0.18 above it. The small cell also mixes the valleys, so the conduction edge can lie 0.3 eV above the cell's lowest level, and is then uncertain by about 0.1.", "definition": "A barrier is the step in energy that a carrier meets in passing from the first layer into the second, as the mean of the superlattice's two interfaces. For electrons it is the second layer's conduction edge less the first's, and for holes the first layer's valence edge less the second's.", "barriers_eV": {"HSE06": {"electrons": 0.421, "holes": 0.785}, "HSE06 with spin–orbit coupling": {"electrons": 0.421, "holes": 0.797}}, "alignment_as_calculated": "of type I, with both carriers in the first layer, though its smaller barrier is near enough to zero for the method's error to change the type", "first_layer": {"material": "InSb", "cell": "four atoms", "unstrained_a_by_Vegards_law_A": 6.527, "mean_strain_in_plane_percent": 0.0, "strain_along_growth_axis_percent": 0.0, "mean_tensile_stress_in_plane_GPa": 0.0, "mean_bond_lengths_A": {"In–Sb": 2.826}, "band_gap_eV": {"HSE06": 0.308, "HSE06 with spin–orbit coupling": 0.077}, "HSE06_valleys_above_conduction_edge_eV": {"Γ": [-0.0], "L": [0.74, 0.74, 0.74, 0.74], "Δ": [1.42, 1.42, 1.42], "X": [1.55, 1.55, 1.55]}, "r2SCAN_splitting_of_top_two_valence_bands_eV": 0.0, "structure_before_relaxing": {"cell_A": [[4.615, 0.0, 0.0], [0.0, 6.527, 0.0], [0.0, 0.0, 4.615]], "symbols": ["In", "Sb", "In", "Sb"], "positions_A": [[0.0, 0.0, 1.154], [0.0, 1.632, 3.461], [2.308, 3.264, 3.461], [2.308, 4.895, 1.154]]}, "structure_after_relaxing": {"cell_A": [[4.615, 0.0, 0.0], [0.0, 6.527, 0.0], [0.0, 0.0, 4.615]], "symbols": ["In", "Sb", "In", "Sb"], "positions_A": [[0.0, 0.0, 1.154], [0.0, 1.632, 3.461], [2.308, 3.264, 3.461], [2.308, 4.895, 1.154]]}}, "second_layer": {"material": "Hg0.4375Mg0.5625Te", "cell": "one special quasirandom structure of 32 atoms", "unstrained_a_by_Vegards_law_A": 6.49, "mean_strain_in_plane_percent": 0.57, "strain_along_growth_axis_percent": -0.72, "mean_tensile_stress_in_plane_GPa": 0.3, "mean_bond_lengths_A": {"Hg–Te": 2.84, "Mg–Te": 2.795}, "band_gap_eV": {"HSE06": 1.514, "HSE06 with spin–orbit coupling": 1.295}, "HSE06_valleys_above_conduction_edge_eV": {"Γ": [0.0], "L": [0.81, 0.8, 0.93, 0.94], "X": [1.46, 1.46, 1.52], "Δ": [1.54, 1.54, 1.57]}, "splitting_of_top_two_valence_bands_from_its_parents_under_this_strain_eV": 0.035, "small_cells_own_highest_level_above_the_valence_edge_eV": 0.017, "structure_before_relaxing": {"cell_A": [[9.231, 0.0, 0.0], [0.0, 13.054, 0.0], [0.0, 0.0, 9.147]], "symbols": ["Hg", "Te", "Hg", "Te", "Mg", "Te", "Mg", "Te", "Hg", "Te", "Hg", "Te", "Mg", "Te", "Hg", "Te", "Hg", "Te", "Mg", "Te", "Mg", "Te", "Mg", "Te", "Mg", "Te", "Hg", "Te", "Mg", "Te", "Mg", "Te"], "positions_A": [[0.0, 0.0, 1.143], [0.0, 1.632, 3.43], [2.308, 3.264, 3.43], [2.308, 4.895, 1.143], [0.0, 0.0, 5.717], [0.0, 1.632, 8.004], [2.308, 3.264, 8.004], [2.308, 4.895, 5.717], [0.0, 6.527, 1.143], [0.0, 8.159, 3.43], [2.308, 9.79, 3.43], [2.308, 11.422, 1.143], [0.0, 6.527, 5.717], [0.0, 8.159, 8.004], [2.308, 9.79, 8.004], [2.308, 11.422, 5.717], [4.615, 0.0, 1.143], [4.615, 1.632, 3.43], [6.923, 3.264, 3.43], [6.923, 4.895, 1.143], [4.615, 0.0, 5.717], [4.615, 1.632, 8.004], [6.923, 3.264, 8.004], [6.923, 4.895, 5.717], [4.615, 6.527, 1.143], [4.615, 8.159, 3.43], [6.923, 9.79, 3.43], [6.923, 11.422, 1.143], [4.615, 6.527, 5.717], [4.615, 8.159, 8.004], [6.923, 9.79, 8.004], [6.923, 11.422, 5.717]]}, "structure_after_relaxing": {"cell_A": [[9.231, 0.0, 0.0], [0.0, 13.054, 0.0], [0.0, 0.0, 9.113]], "symbols": ["Hg", "Te", "Hg", "Te", "Mg", "Te", "Mg", "Te", "Hg", "Te", "Hg", "Te", "Mg", "Te", "Hg", "Te", "Hg", "Te", "Mg", "Te", "Mg", "Te", "Mg", "Te", "Mg", "Te", "Hg", "Te", "Mg", "Te", "Mg", "Te"], "positions_A": [[-0.002, 0.022, 1.129], [-0.022, 1.65, 3.452], [2.317, 3.267, 3.43], [2.332, 4.903, 1.111], [-0.001, -0.012, 5.697], [-0.001, 1.679, 7.926], [2.307, 3.25, 7.975], [2.318, 4.934, 5.744], [-0.018, 6.508, 1.125], [-0.004, 8.131, 3.448], [2.305, 9.774, 3.421], [2.307, 11.434, 1.133], [-0.004, 6.47, 5.697], [-0.032, 8.159, 7.927], [2.314, 9.762, 7.962], [2.309, 11.475, 5.693], [4.622, 0.013, 1.127], [4.65, 1.641, 3.45], [6.927, 3.267, 3.42], [6.875, 4.867, 1.138], [4.616, -0.012, 5.698], [4.615, 1.674, 7.927], [6.923, 3.257, 7.972], [6.913, 4.897, 5.695], [4.615, 6.523, 1.136], [4.615, 8.123, 3.42], [6.922, 9.788, 3.442], [6.928, 11.413, 1.122], [4.619, 6.518, 5.697], [4.656, 8.14, 7.973], [6.921, 9.781, 7.971], [6.923, 11.463, 5.743]]}}, "superlattice_before_relaxing": {"cell_A": [[9.231, 0.0, 0.0], [0.0, 13.054, 0.0], [0.0, 0.0, 36.686]], "symbols": ["In", "Sb", "In", "Sb", "In", "Sb", "In", "Sb", "In", "Sb", "In", "Sb", "In", "Sb", "In", "Sb", "In", "Sb", "In", "Sb", "In", "Sb", "In", "Sb", "In", "Sb", "In", "Sb", "In", "Sb", "In", "Sb", "In", "Sb", "In", "Sb", "In", "Sb", "In", "Sb", "In", "Sb", "In", "Sb", "In", "Sb", "In", "Sb", "In", "Sb", "In", "Sb", "In", "Sb", "In", "Sb", "In", "Sb", "In", "Sb", "In", "Sb", "In", "Sb", "Hg", "Te", "Hg", "Te", "Mg", "Te", "Mg", "Te", "Hg", "Te", "Hg", "Te", "Mg", "Te", "Hg", "Te", "Hg", "Te", "Mg", "Te", "Mg", "Te", "Mg", "Te", "Mg", "Te", "Hg", "Te", "Mg", "Te", "Mg", "Te", "Hg", "Te", "Hg", "Te", "Mg", "Te", "Mg", "Te", "Hg", "Te", "Hg", "Te", "Mg", "Te", "Hg", "Te", "Hg", "Te", "Mg", "Te", "Mg", "Te", "Mg", "Te", "Mg", "Te", "Hg", "Te", "Mg", "Te", "Mg", "Te"], "positions_A": [[0.0, 0.0, 1.154], [0.0, 1.632, 3.461], [2.308, 3.264, 3.461], [2.308, 4.895, 1.154], [0.0, 0.0, 5.769], [0.0, 1.632, 8.077], [2.308, 3.264, 8.077], [2.308, 4.895, 5.769], [0.0, 0.0, 10.384], [0.0, 1.632, 12.692], [2.308, 3.264, 12.692], [2.308, 4.895, 10.384], [0.0, 0.0, 15.0], [0.0, 1.632, 17.307], [2.308, 3.264, 17.307], [2.308, 4.895, 15.0], [0.0, 6.527, 1.154], [0.0, 8.159, 3.461], [2.308, 9.79, 3.461], [2.308, 11.422, 1.154], [0.0, 6.527, 5.769], [0.0, 8.159, 8.077], [2.308, 9.79, 8.077], [2.308, 11.422, 5.769], [0.0, 6.527, 10.384], [0.0, 8.159, 12.692], [2.308, 9.79, 12.692], [2.308, 11.422, 10.384], [0.0, 6.527, 15.0], [0.0, 8.159, 17.307], [2.308, 9.79, 17.307], [2.308, 11.422, 15.0], [4.615, 0.0, 1.154], [4.615, 1.632, 3.461], [6.923, 3.264, 3.461], [6.923, 4.895, 1.154], [4.615, 0.0, 5.769], [4.615, 1.632, 8.077], [6.923, 3.264, 8.077], [6.923, 4.895, 5.769], [4.615, 0.0, 10.384], [4.615, 1.632, 12.692], [6.923, 3.264, 12.692], [6.923, 4.895, 10.384], [4.615, 0.0, 15.0], [4.615, 1.632, 17.307], [6.923, 3.264, 17.307], [6.923, 4.895, 15.0], [4.615, 6.527, 1.154], [4.615, 8.159, 3.461], [6.923, 9.79, 3.461], [6.923, 11.422, 1.154], [4.615, 6.527, 5.769], [4.615, 8.159, 8.077], [6.923, 9.79, 8.077], [6.923, 11.422, 5.769], [4.615, 6.527, 10.384], [4.615, 8.159, 12.692], [6.923, 9.79, 12.692], [6.923, 11.422, 10.384], [4.615, 6.527, 15.0], [4.615, 8.159, 17.307], [6.923, 9.79, 17.307], [6.923, 11.422, 15.0], [9.228, 0.022, 19.591], [9.208, 1.65, 21.913], [2.317, 3.267, 21.891], [2.332, 4.903, 19.573], [9.23, 13.042, 24.159], [9.23, 1.679, 26.387], [2.307, 3.25, 26.436], [2.318, 4.934, 24.206], [9.213, 6.508, 19.586], [9.227, 8.131, 21.909], [2.305, 9.774, 21.883], [2.307, 11.434, 19.594], [9.226, 6.47, 24.159], [9.198, 8.159, 26.388], [2.314, 9.762, 26.423], [2.309, 11.475, 24.154], [4.622, 0.013, 19.588], [4.65, 1.641, 21.911], [6.927, 3.267, 21.881], [6.875, 4.867, 19.599], [4.616, 13.042, 24.159], [4.615, 1.674, 26.388], [6.923, 3.257, 26.433], [6.913, 4.897, 24.156], [4.615, 6.523, 19.598], [4.615, 8.123, 21.881], [6.922, 9.788, 21.903], [6.928, 11.413, 19.583], [4.619, 6.518, 24.158], [4.656, 8.14, 26.435], [6.921, 9.781, 26.432], [6.923, 11.463, 24.205], [9.228, 0.022, 28.703], [9.208, 1.65, 31.025], [2.317, 3.267, 31.004], [2.332, 4.903, 28.685], [9.23, 13.042, 33.271], [9.23, 1.679, 35.5], [2.307, 3.25, 35.548], [2.318, 4.934, 33.318], [9.213, 6.508, 28.699], [9.227, 8.131, 31.022], [2.305, 9.774, 30.995], [2.307, 11.434, 28.707], [9.226, 6.47, 33.271], [9.198, 8.159, 35.5], [2.314, 9.762, 35.535], [2.309, 11.475, 33.267], [4.622, 0.013, 28.701], [4.65, 1.641, 31.024], [6.927, 3.267, 30.993], [6.875, 4.867, 28.712], [4.616, 13.042, 33.272], [4.615, 1.674, 35.501], [6.923, 3.257, 35.546], [6.913, 4.897, 33.269], [4.615, 6.523, 28.71], [4.615, 8.123, 30.994], [6.922, 9.788, 31.015], [6.928, 11.413, 28.696], [4.619, 6.518, 33.271], [4.656, 8.14, 35.547], [6.921, 9.781, 35.544], [6.923, 11.463, 33.317]]}, "superlattice_after_relaxing": {"cell_A": [[9.231, 0.0, 0.0], [0.0, 13.054, 0.0], [0.0, 0.0, 36.686]], "symbols": ["In", "Sb", "In", "Sb", "In", "Sb", "In", "Sb", "In", "Sb", "In", "Sb", "In", "Sb", "In", "Sb", "In", "Sb", "In", "Sb", "In", "Sb", "In", "Sb", "In", "Sb", "In", "Sb", "In", "Sb", "In", "Sb", "In", "Sb", "In", "Sb", "In", "Sb", "In", "Sb", "In", "Sb", "In", "Sb", "In", "Sb", "In", "Sb", "In", "Sb", "In", "Sb", "In", "Sb", "In", "Sb", "In", "Sb", "In", "Sb", "In", "Sb", "In", "Sb", "Hg", "Te", "Hg", "Te", "Mg", "Te", "Mg", "Te", "Hg", "Te", "Hg", "Te", "Mg", "Te", "Hg", "Te", "Hg", "Te", "Mg", "Te", "Mg", "Te", "Mg", "Te", "Mg", "Te", "Hg", "Te", "Mg", "Te", "Mg", "Te", "Hg", "Te", "Hg", "Te", "Mg", "Te", "Mg", "Te", "Hg", "Te", "Hg", "Te", "Mg", "Te", "Hg", "Te", "Hg", "Te", "Mg", "Te", "Mg", "Te", "Mg", "Te", "Mg", "Te", "Hg", "Te", "Mg", "Te", "Mg", "Te"], "positions_A": [[-0.053, 0.011, 1.253], [-0.004, 1.748, 3.467], [2.308, 3.388, 3.42], [2.308, 4.903, 1.057], [-0.001, 0.087, 5.755], [-0.0, 1.721, 8.062], [2.307, 3.353, 8.066], [2.308, 4.982, 5.758], [-0.002, 0.091, 10.366], [-0.002, 1.72, 12.677], [2.305, 3.356, 12.693], [2.306, 4.983, 10.379], [-0.002, 0.089, 14.984], [-0.001, 1.713, 17.284], [2.31, 3.318, 17.248], [2.317, 5.01, 14.989], [-0.004, 6.5, 1.23], [-0.012, 8.248, 3.445], [2.308, 9.858, 3.485], [2.308, 11.52, 1.211], [-0.001, 6.615, 5.751], [0.0, 8.247, 8.06], [2.307, 9.878, 8.086], [2.308, 11.507, 5.78], [-0.002, 6.615, 10.363], [-0.002, 8.251, 12.666], [2.306, 9.883, 12.696], [2.306, 11.515, 10.389], [-0.001, 6.625, 14.974], [-0.003, 8.261, 17.262], [2.358, 9.809, 17.259], [2.309, 11.514, 15.007], [4.669, 0.009, 1.253], [4.619, 1.748, 3.466], [6.923, 3.393, 3.431], [6.924, 4.89, 1.056], [4.616, 0.087, 5.753], [4.614, 1.721, 8.059], [6.922, 3.352, 8.07], [6.922, 4.985, 5.766], [4.615, 0.089, 10.362], [4.614, 1.725, 12.665], [6.922, 3.356, 12.697], [6.923, 4.981, 10.382], [4.612, 0.096, 14.967], [4.612, 1.701, 17.281], [6.916, 3.312, 17.24], [6.909, 5.013, 14.991], [4.62, 6.498, 1.232], [4.627, 8.247, 3.448], [6.923, 9.908, 3.433], [6.924, 11.405, 1.052], [4.615, 6.617, 5.756], [4.614, 8.245, 8.07], [6.922, 9.877, 8.072], [6.923, 11.506, 5.763], [4.615, 6.614, 10.377], [4.614, 8.252, 12.682], [6.921, 9.885, 12.694], [6.923, 11.512, 10.38], [4.611, 6.672, 15.021], [4.61, 8.14, 17.416], [6.865, 9.804, 17.258], [6.915, 11.515, 15.008], [9.228, 0.057, 19.462], [9.197, 1.529, 21.935], [2.315, 3.118, 21.941], [2.299, 4.854, 19.646], [9.225, 12.945, 24.185], [9.223, 1.592, 26.4], [2.305, 3.15, 26.441], [2.317, 4.845, 24.223], [9.226, 6.622, 19.44], [9.232, 8.019, 21.94], [2.297, 9.669, 21.894], [2.309, 11.393, 19.627], [9.228, 6.385, 24.197], [9.194, 8.078, 26.41], [2.309, 9.687, 26.419], [2.314, 11.398, 24.152], [4.621, 0.056, 19.469], [4.669, 1.538, 21.932], [6.939, 3.162, 21.908], [6.926, 4.839, 19.653], [4.628, 12.95, 24.18], [4.617, 1.588, 26.4], [6.919, 3.174, 26.425], [6.92, 4.814, 24.16], [4.619, 6.433, 19.645], [4.614, 8.018, 21.929], [6.934, 9.667, 21.914], [6.924, 11.377, 19.636], [4.625, 6.416, 24.208], [4.653, 8.056, 26.458], [6.913, 9.69, 26.426], [6.923, 11.369, 24.209], [9.226, -0.062, 28.718], [9.198, 1.571, 31.046], [2.321, 3.175, 30.987], [2.34, 4.813, 28.679], [9.234, 12.93, 33.259], [9.228, 1.577, 35.514], [2.309, 3.175, 35.535], [2.312, 4.841, 33.311], [9.215, 6.414, 28.713], [9.23, 8.033, 31.044], [2.309, 9.683, 31.0], [2.309, 11.349, 28.717], [9.231, 6.399, 33.303], [9.234, 8.104, 35.527], [2.307, 9.868, 35.726], [2.308, 11.379, 33.273], [4.624, -0.067, 28.717], [4.664, 1.559, 31.05], [6.928, 3.199, 30.978], [6.868, 4.783, 28.7], [4.615, 12.926, 33.266], [4.62, 1.577, 35.516], [6.923, 3.193, 35.509], [6.922, 4.824, 33.251], [4.615, 6.443, 28.725], [4.613, 8.016, 31.022], [6.92, 9.683, 30.986], [6.926, 11.322, 28.686], [4.616, 6.413, 33.299], [4.614, 8.107, 35.53], [6.925, 9.688, 35.514], [6.925, 11.365, 33.293]]}, "run_times": ["r²SCAN+rVV10 relaxation of a strained layer in VASP, 2 runs (4 to 32 atoms): 134 to 5,181 s each on 16 vCPUs (AMD EPYC).", "r²SCAN and HSE06 levels of a strained layer in VASP, 2 runs (4 to 32 atoms): 279 to 3,644 s each on 16 vCPUs (AMD EPYC).", "r²SCAN levels of a strained layer, without and with spin–orbit coupling, in VASP, 2 runs (4 to 32 atoms): 91 to 1,464 s each on 16 vCPUs (AMD EPYC).", "r²SCAN relaxation of the superlattice in VASP (128 atoms): 4,674 s on 60 vCPUs (AMD EPYC)."]}